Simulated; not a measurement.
{"material": "amorphous SiO₂/largely crystalline HfO₂ with an oxide layer of 50% Ho and 50% Tl", "family": "dipole layers between amorphous silica and largely crystalline hafnia", "design": {"dopant": "Ho", "codopant": "Tl", "share": 50}, "added_cations_1e14_per_cm2": {"Ho": 3.63, "Tl": 3.63}, "method": "Learned potentials made this structure. NEP89 quenched the two films, and PET-MAD relaxed them, and then, with every mass set to 25 u, melted the middle of the stack at 5000 K, held it at 3200 K for 4.5 ps, cooled it to 1400 K in 9 ps and then to 100 K, and relaxed it. r²SCAN in our DFT code at 500 eV (PAW, Γ point, dipole correction) then relaxed it for up to 12 steps, towards 0.12 eV/Å. Atoms tagged 0 stayed where the potentials put them, and those tagged 2 moved as one body. The undoped stacks' and crystalline oxides' values were calculated beforehand in our DFT code, with the same PAW files. A threshold shift is the vacuum step of a blank, which is the same stack with a layer of HfO₂, less this stack's. The learned potential is poor for open 4f shells, so it melted Y in place of Ho, and only the DFT relaxation tells the two apart. There Ho is trivalent, with its 4f electrons held in the core, so their levels are left out of the gap.", "check_against_measurements": "This method missed its check: for six elements, differences between mean shifts were 0.32 V off, where 0.25 was allowed and predicting no change gives 0.44. That supports a large change's direction, and not its size. The other quantities are unchecked. No measured shift was compared for Ho. No measured shift was compared for Tl.", "limits": "There is no silicon channel, gate metal or fixed charge, and the layer was put at the interface by hand. The potentials have no explicit long-range electrostatics. PET-MAD's energies favour large dipoles more than r²SCAN's do, so it probably exaggerates differences between layers. The slab's free faces can set its gap. The melt's height is fixed by an assumed volume for each oxide, which the added thickness mostly repeats.", "note": "This is one small glass. Its step scatters from glass to glass by 0.6 to 1.2 V, depending on the layer, so only the mean of many is a prediction. A state's shares are as our DFT code divides it among the atoms, and another division would give other shares.", "caution": "Some of these results are doubtful; see the notes after them.", "zero_of_the_shifts": "The blank only adds HfO₂ to HfO₂, which should shift nothing, yet its vacuum step lies 0.26 ± 0.05 V from that of the stack with no layer, for an unknown cause. So the zero of these shifts is unsure by about that much, and those from the blank were mostly more negative than the measured ones.", "threshold_shift_of_all_cells_V": {"mean": -0.807, "standard_error": 0.076, "cells": 126, "mean_from_the_stack_with_no_layer": -0.536}, "r2SCAN": {"vacuum_step_hafnia_less_silica_eV": -0.535, "slab_gap_eV": 3.341, "highest_filled_state_shares": {"O": 0.72, "Si": 0.0, "Hf": 0.04, "Ho": 0.0, "Tl": 0.24}, "lowest_empty_state_shares": {"O": 0.49, "Si": 0.46, "Hf": 0.0, "Ho": 0.0, "Tl": 0.05}, "threshold_shift_V": -1.319, "largest_force_left_eV_per_angstrom": 0.103, "dopants": {"Ho": {"effective_coordination_number": 4.96, "oxygen_bond_angstrom": 2.211, "share_of_its_oxygens_on_Si": 0.6, "share_of_its_oxygens_on_Hf": 0.6}, "Tl": {"effective_coordination_number": 3.79, "oxygen_bond_angstrom": 2.72, "share_of_its_oxygens_on_Si": 0.65, "share_of_its_oxygens_on_Hf": 0.47}}, "Si_O_Si_bridges": 40, "oxygens_on_one_Si": 16, "O_O_bonds": 0}, "structure_from_the_learned_potentials": {"cell_angstrom": [10.5, 10.5, 29.0], "elements": "O O O O O O O O O O Si O O Si O Si O Si Si Si O O Si O Si Si O O O O O O O O O Si Si Si Si O O O O Si Si Si Si O O O O O O Si O Si Si Si O Si Si O O O Si O O O O O O O Hf O O Hf O O O Hf Hf O Hf O Hf Hf Hf Hf O Hf O O Hf O O O Hf Hf Hf O O O O O O O O O O O O Hf Hf O Hf Hf O O O Hf O O Hf O O O O O Hf O O O O O O Hf O O Hf O O O O Hf Ho O Tl O Ho O O Tl Ho Ho O O Tl O Tl O", "tags": "0000001010011001100101110011100000010111111100110101001010111010101111111112112222111122112121221122222111122212112212111111212121221221221122221111111111111111", "positions_angstrom": [[5.554, 1.892, 6.125], [6.562, 4.452, 5.617], [10.26, 9.547, 7.562], [0.335, 1.472, 8.681], [4.855, 10.169, 7.49], [3.696, 0.195, 5.149], [0.389, 5.428, 16.652], [0.95, 10.071, 5.236], [0.359, 7.154, 10.076], [6.982, 8.707, 7.59], [5.445, 3.518, 6.419], [4.722, 9.356, 15.942], [8.808, 8.422, 13.802], [2.313, 3.588, 6.053], [0.058, 5.784, 7.828], [3.644, 6.878, 9.471], [3.069, 5.478, 18.046], [0.138, 5.9, 6.214], [1.889, 1.726, 8.285], [7.17, 3.482, 16.473], [4.656, 7.613, 8.395], [2.367, 5.878, 9.05], [1.874, 7.297, 13.343], [8.16, 3.477, 8.685], [2.177, 0.62, 5.609], [10.296, 10.442, 8.891], [5.482, 2.006, 13.596], [1.297, 8.431, 12.165], [9.078, 2.62, 11.051], [8.821, 9.131, 5.532], [3.919, 3.954, 5.961], [5.776, 3.847, 8.009], [0.394, 7.495, 5.864], [2.238, 0.575, 7.217], [6.264, 9.827, 5.349], [8.763, 10.022, 13.739], [7.304, 8.705, 5.977], [2.538, 2.234, 11.243], [0.727, 5.789, 9.263], [2.878, 6.21, 12.585], [8.898, 0.19, 9.665], [7.531, 5.024, 10.334], [2.88, 8.138, 10.162], [3.89, 5.11, 11.882], [7.601, 5.665, 6.059], [6.919, 4.729, 8.813], [8.334, 1.132, 10.905], [7.867, 2.041, 16.357], [7.612, 5.646, 7.682], [4.468, 5.943, 10.544], [9.173, 5.46, 5.613], [10.185, 0.179, 14.323], [2.057, 3.175, 7.6], [10.387, 9.056, 6.02], [0.815, 9.756, 9.979], [5.102, 0.3, 6.005], [5.097, 3.523, 14.067], [5.566, 8.991, 8.355], [3.094, 3.772, 11.402], [1.331, 8.352, 10.549], [8.887, 3.879, 10.046], [7.103, 7.134, 5.522], [5.15, 4.647, 12.8], [1.957, 2.213, 5.187], [10.044, 4.064, 16.754], [1.336, 4.87, 5.703], [5.754, 9.347, 9.894], [0.114, 2.826, 15.796], [3.35, 0.978, 11.876], [10.367, 4.636, 10.079], [2.709, 1.851, 9.652], [6.814, 1.493, 10.736], [4.797, 1.574, 18.304], [1.301, 7.973, 16.372], [8.281, 2.613, 20.319], [1.327, 7.298, 22.319], [6.204, 3.952, 15.231], [2.877, 2.746, 18.13], [8.327, 5.932, 23.795], [10.078, 4.632, 23.424], [4.83, 2.048, 22.322], [4.83, 5.929, 23.791], [9.846, 4.09, 20.032], [1.291, 2.547, 20.264], [1.281, 1.228, 18.733], [5.619, 0.371, 14.892], [6.576, 9.881, 23.421], [6.58, 4.636, 23.422], [9.806, 0.804, 18.26], [6.438, 9.778, 20.169], [6.576, 8.409, 22.029], [6.34, 3.442, 17.917], [1.326, 2.047, 22.323], [8.206, 5.129, 19.705], [1.326, 8.738, 23.844], [8.325, 0.679, 23.798], [2.711, 9.39, 16.131], [9.677, 9.25, 18.738], [10.075, 9.883, 23.422], [3.078, 3.158, 22.037], [10.078, 3.159, 22.035], [8.324, 8.738, 23.841], [4.831, 3.489, 23.848], [0.607, 6.602, 13.968], [10.028, 7.396, 18.238], [2.864, 0.516, 14.717], [1.09, 5.097, 19.593], [4.824, 0.679, 23.794], [10.078, 8.408, 22.032], [3.077, 8.41, 22.032], [0.971, 9.927, 19.586], [8.327, 7.297, 22.316], [2.925, 4.223, 19.585], [9.192, 9.384, 16.736], [4.826, 7.297, 22.317], [3.078, 4.632, 23.424], [4.706, 1.636, 16.315], [1.328, 5.928, 23.792], [1.446, 0.503, 16.792], [6.625, 3.944, 19.93], [10.114, 3.365, 18.206], [5.563, 9.689, 13.279], [1.474, 6.725, 18.183], [1.655, 7.51, 20.155], [8.328, 3.49, 23.848], [8.145, 8.9, 19.955], [10.075, 5.88, 21.836], [3.576, 3.69, 14.554], [8.328, 2.046, 22.323], [5.072, 2.265, 20.195], [1.327, 3.486, 23.851], [3.07, 0.631, 21.837], [4.836, 4.863, 19.928], [3.077, 5.882, 21.837], [10.073, 0.63, 21.838], [2.89, 9.078, 19.863], [4.827, 8.737, 23.845], [6.574, 0.631, 21.837], [9.46, 0.849, 16.256], [4.876, 8.543, 20.239], [1.324, 0.678, 23.796], [6.579, 5.881, 21.834], [6.58, 3.16, 22.034], [3.076, 9.884, 23.422], [9.902, 7.384, 15.738], [7.682, 0.138, 14.795], [10.49, 3.992, 13.239], [8.606, 0.156, 12.217], [5.316, 0.257, 11.476], [2.679, 8.419, 14.196], [1.148, 2.046, 12.031], [5.195, 6.634, 17.968], [2.574, 2.394, 15.871], [1.645, 0.095, 13.088], [8.468, 4.526, 16.408], [3.281, 0.351, 18.871], [7.809, 7.714, 11.478], [6.182, 0.172, 18.5], [5.357, 7.508, 14.36], [3.012, 8.286, 18.052]]}, "structure_after_r2SCAN": {"cell_angstrom": [10.5, 10.5, 29.0], "elements": "O O O O O O O O O O Si O O Si O Si O Si Si Si O O Si O Si Si O O O O O O O O O Si Si Si Si O O O O Si Si Si Si O O O O O O Si O Si Si Si O Si Si O O O Si O O O O O O O Hf O O Hf O O O Hf Hf O Hf O Hf Hf Hf Hf O Hf O O Hf O O O Hf Hf Hf O O O O O O O O O O O O Hf Hf O Hf Hf O O O Hf O O Hf O O O O O Hf O O O O O O Hf O O Hf O O O O Hf Ho O Tl O Ho O O Tl Ho Ho O O Tl O Tl O", "tags": "0000001010011001100101110011100000010111111100110101001010111010101111111112112222111122112121221122222111122212112212111111212121221221221122221111111111111111", "positions_angstrom": [[5.554, 1.892, 6.125], [6.562, 4.452, 5.617], [10.26, 9.547, 7.562], [0.335, 1.472, 8.681], [4.855, 10.169, 7.49], [3.696, 0.195, 5.149], [0.483, 5.654, 16.638], [0.95, 10.071, 5.236], [0.375, 7.178, 10.077], [6.982, 8.707, 7.59], [5.445, 3.518, 6.419], [4.813, 9.577, 15.906], [8.901, 8.509, 13.799], [2.313, 3.588, 6.053], [0.058, 5.784, 7.828], [3.641, 6.898, 9.465], [3.187, 5.796, 17.998], [0.138, 5.9, 6.214], [1.889, 1.726, 8.285], [7.277, 3.681, 16.403], [4.656, 7.613, 8.395], [2.369, 5.894, 9.048], [1.964, 7.399, 13.35], [8.174, 3.488, 8.661], [2.177, 0.62, 5.609], [10.296, 10.442, 8.891], [5.608, 2.172, 13.602], [1.345, 8.498, 12.163], [9.122, 2.62, 11.006], [8.821, 9.131, 5.532], [3.919, 3.954, 5.961], [5.776, 3.847, 8.009], [0.394, 7.495, 5.864], [2.238, 0.575, 7.217], [6.264, 9.827, 5.349], [8.877, 10.105, 13.686], [7.304, 8.705, 5.977], [2.612, 2.312, 11.228], [0.731, 5.809, 9.264], [2.937, 6.297, 12.571], [8.881, 0.194, 9.619], [7.543, 5.02, 10.327], [2.877, 8.17, 10.129], [3.947, 5.19, 11.881], [7.601, 5.665, 6.059], [6.919, 4.729, 8.813], [8.352, 1.154, 10.858], [7.903, 2.212, 16.231], [7.612, 5.646, 7.682], [4.498, 5.996, 10.524], [9.173, 5.46, 5.613], [10.304, 0.285, 14.21], [2.057, 3.175, 7.6], [10.387, 9.056, 6.02], [0.812, 9.778, 9.984], [5.102, 0.3, 6.005], [5.205, 3.692, 14.038], [5.566, 8.991, 8.355], [3.162, 3.849, 11.383], [1.341, 8.38, 10.554], [8.895, 3.892, 10.025], [7.103, 7.134, 5.522], [5.257, 4.767, 12.741], [1.957, 2.213, 5.187], [10.179, 4.268, 16.704], [1.336, 4.87, 5.703], [5.763, 9.36, 9.892], [0.213, 3.039, 15.719], [3.45, 1.068, 11.851], [10.37, 4.658, 10.068], [2.718, 1.884, 9.642], [6.837, 1.537, 10.698], [4.847, 1.891, 18.231], [1.384, 8.211, 16.317], [8.386, 2.948, 20.233], [1.421, 7.678, 22.235], [6.313, 4.18, 15.173], [2.94, 3.061, 17.989], [8.421, 6.312, 23.711], [10.171, 5.013, 23.34], [4.923, 2.429, 22.238], [4.923, 6.31, 23.707], [9.957, 4.421, 19.954], [1.412, 2.865, 20.186], [1.287, 1.579, 18.632], [5.792, 0.569, 14.894], [6.669, 10.262, 23.337], [6.674, 5.016, 23.338], [9.823, 1.058, 18.144], [6.535, 10.115, 20.098], [6.67, 8.789, 21.945], [6.437, 3.68, 17.832], [1.42, 2.427, 22.239], [8.318, 5.429, 19.555], [1.42, 9.118, 23.76], [8.419, 1.06, 23.714], [2.792, 9.618, 16.086], [9.785, 9.51, 18.667], [10.169, 10.264, 23.338], [3.172, 3.539, 21.954], [10.171, 3.539, 21.952], [8.418, 9.119, 23.757], [4.924, 3.869, 23.764], [0.705, 6.719, 14.006], [10.129, 7.648, 18.186], [2.889, 0.685, 14.649], [1.214, 5.407, 19.558], [4.918, 1.06, 23.71], [10.171, 8.789, 21.948], [3.171, 8.79, 21.948], [1.036, 10.275, 19.505], [8.42, 7.677, 22.233], [3.045, 4.506, 19.497], [9.323, 9.575, 16.661], [4.92, 7.678, 22.233], [3.172, 5.013, 23.34], [4.751, 1.829, 16.237], [1.422, 6.308, 23.708], [1.494, 0.733, 16.732], [6.728, 4.26, 19.826], [10.32, 3.575, 18.161], [5.708, 9.864, 13.303], [1.583, 7.017, 18.157], [1.724, 7.87, 20.084], [8.422, 3.87, 23.764], [8.221, 9.205, 19.859], [10.168, 6.26, 21.752], [3.676, 3.871, 14.492], [8.421, 2.427, 22.24], [5.124, 2.621, 20.107], [1.42, 3.867, 23.767], [3.164, 1.011, 21.753], [4.954, 5.189, 19.842], [3.171, 6.262, 21.754], [10.167, 1.011, 21.754], [2.965, 9.44, 19.792], [4.921, 9.118, 23.761], [6.668, 1.012, 21.754], [9.545, 1.022, 16.145], [4.964, 8.895, 20.158], [1.418, 1.059, 23.712], [6.673, 6.262, 21.75], [6.674, 3.54, 21.95], [3.17, 10.265, 23.338], [9.994, 7.553, 15.727], [7.845, 0.274, 14.755], [10.501, 4.096, 13.175], [8.637, 0.174, 12.156], [5.378, 0.286, 11.455], [2.794, 8.548, 14.147], [1.231, 2.119, 12.029], [5.314, 6.972, 17.941], [2.653, 2.564, 15.769], [1.738, 0.174, 13.03], [8.594, 4.69, 16.377], [3.329, 0.696, 18.802], [7.796, 7.744, 11.537], [6.243, 0.504, 18.437], [5.408, 7.692, 14.395], [3.099, 8.606, 18.0]]}, "notes_on_the_results": {"known_limit": "Where our DFT code holds a lanthanide's 4f shell in the core, it uses pslibrary's PAW files with an added f projector. That projector was set by agreement with VASP, so a repeat in VASP isn't wholly independent. "}, "run_times": ["melt and quench of 2 cells with the learned potential PET-MAD, 64 runs (160 atoms): 2,707 to 10,926 s each on 4 vCPUs (AMD EPYC, Intel Xeon).", "r²SCAN relaxation in our DFT code, 126 runs (160 atoms): 123 to 1,698 s each on 16 vCPUs (AMD EPYC, Intel Xeon).", "HSE06 single point in our DFT code, 4 runs (160 atoms): 469 to 783 s each on 16 vCPUs (AMD EPYC, Intel Xeon)."]}